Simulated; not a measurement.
{"formula": "YMg11Al", "space_group": "C2/m", "property": "electric field gradients and quadrupole couplings", "method": {"name": "r²SCAN", "program": "dft", "known_error": "In our tests on 74 crystals, 83 quadrupole couplings of various elements lay typically 10% from the measured ones, and within 25% four times in five, though small ones can be far off."}, "notes": ["The gradients are for atoms at rest. Vzz is the tensor's principal value of largest size. A coupling is the size of eQVzz/h, for the isotope's tabulated quadrupole moment Q (Stone, IAEA, INDC(NDS)-0833, 2021). A site's number counts its element's sites in the structure's order."], "caution": "Some of these results are doubtful; see the notes after them.", "structure": {"cell": {"a": 5.784, "b": 14.395, "c": 7.663, "beta": 111.57}, "sites": [["Y", "2a", 0, 0, 0], ["Mg", "2c", 0, 0, 0.5], ["Mg", "4e", 0.25, 0.25, 0], ["Mg", "8j", 0.1041, 0.3957, 0.2139], ["Mg", "8j", 0.1797, 0.1735, 0.3552], ["Al", "2d", 0, 0.5, 0.5]], "relaxed_in": "r²SCAN", "starting_structure": "a calculated one from the Alexandria database"}, "values": {"sites": {"Y": {"Vzz_1e21_V_per_m2": 2.06, "asymmetry": 0.74}, "Mg1": {"Vzz_1e21_V_per_m2": -0.46, "asymmetry": 0.78, "isotope": "25Mg", "quadrupole_coupling_size_MHz": 2.2, "highest_NQR_line_MHz": 0.604}, "Mg2": {"Vzz_1e21_V_per_m2": 0.55, "asymmetry": 0.71, "isotope": "25Mg", "quadrupole_coupling_size_MHz": 2.64, "highest_NQR_line_MHz": 0.733}, "Mg3": {"Vzz_1e21_V_per_m2": 0.6, "asymmetry": 0.37, "isotope": "25Mg", "quadrupole_coupling_size_MHz": 2.89, "highest_NQR_line_MHz": 0.846}, "Mg4": {"Vzz_1e21_V_per_m2": 0.54, "asymmetry": 0.29, "isotope": "25Mg", "quadrupole_coupling_size_MHz": 2.6, "highest_NQR_line_MHz": 0.768}, "Al": {"Vzz_1e21_V_per_m2": -0.95, "asymmetry": 0.29, "Vzz_axis": "at 36° to its shortest bond (to Mg)", "isotope": "27Al", "quadrupole_coupling_size_MHz": 3.35, "highest_NQR_line_MHz": 0.99}}}, "ground_state": {"method": "r²SCAN", "program": "dft", "energy_above_hull_meV_per_atom": 44, "magnetic_order": "none"}, "notes_on_the_results": {"notes": ["By Löwdin's projections, Al's p orbital along the axis of Vzz holds 1.28 electrons, and the two across it 1.22 each on average. These counts move charge from anions to cations, so they compare only between sites with like neighbours, and to about 0.03 electron. In our tests an imbalance of under 0.2 electron followed the gradient poorly.", "At Y, Mg1, Mg2, Mg3 and Mg4, a coarser mesh of k-points may change the gradient by up to a quarter, or by 0.04 × 10²¹ V/m² where it is small."]}, "run_times": {"this_property": ["r²SCAN single point with electric field gradients, 2 runs (13 atoms): 14 s (375 k-points) and 18 s (756 k-points) on 16 vCPUs (AMD EPYC).", "r²SCAN single point (13 atoms, 375 k-points): 19 s on 16 vCPUs (AMD EPYC).", "Together these used 14 vCPU-minutes."]}}